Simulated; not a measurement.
{"formula": "CePdIn2", "space_group": "Cmcm", "property": "phonon-limited electrical resistivity", "method": {"name": "An attempt at harmonic phonons and their coupling to each spin's electrons by linear response in PBEsol, without spin–orbit coupling, and then at the Boltzmann equation with the spins held as they came out, whose result our own script scales to the converged plasma energies", "program": "dft"}, "notes": ["Magnons and disorder of the spins are left out. They add to the resistivity and mix the two spins' currents, the more so the nearer the ordering temperature is, which isn't calculated here. PBEsol treats the f electrons of Ce as ordinary band electrons, which is wrong where they are nearly localised. Spin–orbit coupling, which mixes the spins, is left out too, and may matter with Ce.", "These numbers are for spins that are held in order, which can itself make directions differ. If the real crystal orders only below 300 K, or not at all, then at 300 K its current isn't polarised, and any disordered moments may scatter more than the phonons do.", "It's in PBEsol since we don't run r²SCAN's linear response on magnets.", "The remaining notes are on the crystal's structure and ground state.", "r²SCAN leaves the 4f electron of trivalent Ce at the Fermi level, which can make an insulator a metal. A partly filled 4f shell has several states in r²SCAN, and a calculation can end in one that is up to 0.1 eV per atom above the lowest.", "r²SCAN can give a metal moments that are too large, or that the real one lacks, and can choose the wrong order."], "caution": "Some of these results are doubtful; see the notes after them.", "structure": {"cell": {"a": 4.666, "b": 10.686, "c": 7.478}, "sites": [["Ce", "4c", 0, 0.079, 0.25], ["Pd", "4c", 0, 0.7952, 0.25], ["In", "8f", 0, 0.3617, 0.0504]], "relaxed_in": "r²SCAN", "starting_structure": "a calculated one from the Materials Project"}, "values": {"resistivity_300K_microohm_cm": null}, "ground_state": {"method": "r²SCAN", "program": "dft", "energy_above_hull_meV_per_atom": 0, "magnetic_order": "ferromagnetic", "kind_of_order_is_decided_in_this_method": false}, "notes_on_the_results": {"notes": ["No value is given. Its moments change by 20% with the smearing and k-points of the linear response, so they are too fragile for it.", "The run's numbers follow all the same. They may be far off.", "The DFT code relaxed the crystal again in PBEsol, starting from the ground state's magnetic order, where its volume is 5.1% smaller. The moments within its atoms' spheres are 40% below the ground state's, and its net moment is 0.67 μB per formula unit, against the ground state's 1.31. Linear response gave its harmonic phonons and their coupling to each spin's electrons, on a mesh that stands for a supercell 13 Å wide.", "With the spins held as they came out, the Boltzmann equation gives a perfect crystal 74.2 μΩ cm from phonons at 300 K, as the inverse of its mean conductivity. It is 80.5 along a, 73.8 along b and 69.1 along c. The mean free path, weighted by the current, is 5.00 nm.", "Carriers, in PBEsol: those of the majority spin have a plasma energy of 0.79 eV and 2.69 states per eV per atom, with λ = 0.22 and λ_tr = 0.27. Those of the minority have a plasma energy of 2.03 eV and 0.31 states per eV per atom, with λ = 0.32 and λ_tr = 0.31. λ_tr counts each collision by how much it turns the current.", "By Ziman's formula, each spin's conductivity goes as its plasma energy squared over λ_tr. If only phonons scatter, and no collision flips a spin, the current's spin polarisation is then −71% in the mean over directions, and runs from −87% to −61% with the direction.", "By Drude's formula, the resistivity is scaled from the plasma energies on the Fermi surface's mesh to the converged ones. On half as many points along each axis of that mesh, it differs by up to 4%. For any spin that carries much of the current, the full mesh's density of states is within 3% of the converged one. The phonons' own mesh wasn't refined. At q = (0, 0, 0.5), q = (0, 1, 0.5) and q = (0.5, 0.5, 0) in the reciprocal axes of the cell that is given, where a distortion would double the primitive cell, the phonons are merely interpolated, so an instability there could be missed.", "The remaining notes are on the crystal's structure and ground state.", "Learned potentials relaxed some other structures of this formula and put them higher, and DFT didn't calculate them, so one may still be lower.", "The magnetic order is undecided, since the lowest states are too close to rank with confidence.", "The magnetic order is in doubt, since the runs that ranked the orders may have filled the orbitals differently."], "on_the_method": {"known_error": "It leaves out magnons and disorder of the spins, and in our tests it gave 0.24 to 0.79 times the measured resistivities of seven magnets that are ordered at 300 K, and Fe's current a polarisation of 21%, against 77% measured in a film (arXiv:2412.20531), but no crystal in those tests has f electrons among its bands. Those runs had passed the checks that this one failed."}}, "run_times": {"this_property": ["PBEsol single point, 2 runs (8 atoms, spin-polarised): 13 s (75 k-points) and 40 s (540 k-points) on 4 vCPUs (Intel Xeon).", "PBEsol relaxation (8 atoms, 240 k-points, spin-polarised, 6 steps): 15 s on 16 vCPUs (Intel Xeon).", "PBEsol DFPT electron–phonon coupling with its ground state and Boltzmann resistivity (8 atoms, 324 k-points, 12-point q-mesh, 6,144-point fine k- and q-mesh, spin-polarised): 75 min on 60 vCPUs (Intel Xeon).", "Together these used 75 vCPU-hours."]}}